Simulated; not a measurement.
{"formula": "TaV5C4", "space_group": "C2/m", "property": "plasma frequency and Fermi velocity", "method": {"name": "r²SCAN", "program": "The DFT code and BoltzTraP2 26.3.1", "known_error": "In our tests on 28 metals, its plasma frequencies missed the measured ones by 13% in the median and were mostly too high, most of all in the magnets Fe and FeSn, at 1.7 and 2.6 times the measured."}, "notes": ["BoltzTraP2 interpolated the bands from 4483 irreducible k-points. The sums over the Fermi surface are at 300 K, without spin–orbit coupling. The plasma frequency is Drude's, unscreened. All electrons are taken to have one mean free path λ, which isn't calculated. Correlations that make electrons heavier are left out."], "structure": {"cell": {"a": 12.825, "b": 2.959, "c": 5.93, "beta": 106.04}, "sites": [["Ta", "2a", 0, 0, 0], ["V", "2c", 0, 0, 0.5], ["V", "4i", 0.3271, 0, 0.6704], ["V", "4i", 0.3351, 0, 0.1465], ["C", "4i", 0.1743, 0, 0.0959], ["C", "4i", 0.4926, 0, 0.7297]], "relaxed_in": "r²SCAN", "starting_structure": "a calculated one from the Alexandria database"}, "values": {"plasma_frequency_eV": 2.69, "rms_fermi_velocity_1e5_m_per_s": 2.46, "resistivity_times_mean_free_path_1e-16_ohm_m2": 18.8, "lowest_plasma_frequency_eV": 2.17, "highest_plasma_frequency_eV": 2.98, "resistivity_times_mean_free_path_along_best_axis_1e-16_ohm_m2": 15.9, "resistivity_times_mean_free_path_along_worst_axis_1e-16_ohm_m2": 26.7}, "ground_state": {"method": "r²SCAN", "program": "dft", "energy_above_hull_meV_per_atom": 111, "magnetic_order": "none"}, "notes_on_the_results": {"notes": ["The plasma frequency is 2.98 eV along c, 2.86 along b and 2.17 normal to the bc plane, with a root mean square of 2.69. On their own k-mesh, these sums have 0.49 states per eV and atom at the Fermi level.", "The resistivity times λ is 15.9 × 10⁻¹⁶ Ω m² at 4° from c, 16.9 along b and 26.7 at 4° from the normal to the bc plane, with a harmonic mean of 18.8."]}, "run_times": {"this_property": ["r²SCAN single point with band energies, 9 runs (10 atoms, 450 k-points): from 11 s (bands at 205 k-points) to 32 s (bands at 1,453 k-points) on 16 vCPUs (AMD EPYC), summing to 2.6 min.", "BoltzTraP2, band interpolation and Boltzmann transport, 3 runs (10 atoms, 7 bands): from 4 s (205 irreducible k-points) to 10 s (1,453 irreducible k-points) on 4 vCPUs (Intel Xeon), summing to 18 s.", "BoltzTraP2, band interpolation and Boltzmann transport (10 atoms, 7 bands, 4,483 irreducible k-points): 45 s on 32 vCPUs (Intel Xeon).", "Together these used 67 vCPU-minutes."]}}